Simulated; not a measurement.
{"formula": "TiRuAs", "space_group": "Ima2", "property": "plasma frequency and Fermi velocity", "method": {"name": "r²SCAN", "program": "The DFT code and BoltzTraP2 26.3.1", "known_error": "In our tests on 28 metals, its plasma frequencies missed the measured ones by 13% in the median and were mostly too high, most of all in the magnets Fe and FeSn, at 1.7 and 2.6 times the measured."}, "notes": ["BoltzTraP2 interpolated the bands from 129 irreducible k-points. The sums over the Fermi surface are at 300 K, without spin–orbit coupling. The plasma frequency is Drude's, unscreened. All electrons are taken to have one mean free path λ, which isn't calculated. Correlations that make electrons heavier are left out.", "These are the figures of the magnetic order that is given, and can change much with that order.", "The remaining notes are on the crystal's structure and ground state.", "r²SCAN can give a metal moments that are too large, or that the real one lacks, and can choose the wrong order."], "caution": "The crystal's structure or ground state is in some doubt; see the notes after the results.", "values": {"plasma_frequency_eV": 1.61, "rms_fermi_velocity_1e5_m_per_s": 1.72, "resistivity_times_mean_free_path_1e-16_ohm_m2": 37.5, "lowest_plasma_frequency_eV": 1.22, "highest_plasma_frequency_eV": 2.15, "resistivity_times_mean_free_path_along_best_axis_1e-16_ohm_m2": 21.2, "resistivity_times_mean_free_path_along_worst_axis_1e-16_ohm_m2": 66.3, "spin_polarisation_of_current_percent": -12}, "structure": {"cell": {"a": 7.355, "b": 11.182, "c": 6.49}, "sites": [["Ti", "4b", 0.25, 0.0005, 0], ["Ti", "4b", 0.25, 0.1951, 0.3762], ["Ti", "4b", 0.25, 0.7185, 0.8573], ["Ru", "4a", 0, 0, 0.331], ["Ru", "8c", 0.0404, 0.1236, 0.7052], ["As", "4b", 0.25, 0.536, 0.0847], ["As", "8c", 0.0029, 0.1669, 0.0796]], "relaxed_in": "r²SCAN", "starting_structure": "a calculated one from the Materials Project"}, "ground_state": {"method": "r²SCAN", "program": "dft", "energy_above_hull_meV_per_atom": 20, "magnetic_order": "ferromagnetic", "kind_of_order_is_decided_in_this_method": false}, "notes_on_the_results": {"notes": ["The plasma frequency is 2.15 eV along a, 1.29 along c and 1.22 along b, with a root mean square of 1.61.", "The resistivity times λ is 21.2 × 10⁻¹⁶ Ω m² along a, 56.4 along c and 66.3 along b, with a harmonic mean of 37.5.", "The mean plasma frequency is 1.07 eV for the majority spin and 1.20 eV for the minority spin, which add in squares. In these sums the two spins have 0.22 and 0.28 states per eV and atom, with root-mean-square velocities of 1.73 and 1.71 × 10⁵ m/s. With one relaxation time, the current's spin polarisation is 12%, in favour of the minority spin.", "The remaining notes are on the crystal's structure and ground state.", "The magnetic order is undecided, since the lowest states are too close to rank with confidence."]}, "run_times": {"this_property": ["r²SCAN single point with band energies, 3 runs (18 atoms, 384 k-points, spin-polarised): from 76 s (bands at 58 k-points) to 2.8 min (bands at 320 k-points) on 16 vCPUs (AMD EPYC), summing to 5.9 min.", "BoltzTraP2, band interpolation and Boltzmann transport, 2 runs (18 atoms, 18 bands): 6 s (58 irreducible k-points) and 6 s (129 irreducible k-points) on 4 vCPUs (Intel Xeon).", "Together these used 95 vCPU-minutes."]}}